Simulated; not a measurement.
{"formula": "Fe7Sb10O18Br8", "space_group": "P-1", "property": "band gap", "method": {"name": "HSE06, without phonons or spin–orbit coupling, but for the values that name the coupling", "program": "dft", "known_error": "In our tests on 44 magnetic insulators of 3d metals, HSE06 missed the measured gap, mostly an edge of absorption, by 0.7 eV on average, and was usually too wide."}, "notes": ["Excitations within a partly filled d shell can absorb light far below this gap.", "That is with the moments along c, and is only an estimate, since a magnet's band edges may be other states in the two methods.", "Coordinates of k are in the reciprocal axes of the conventional cell.", "The remaining notes are on the crystal's structure and ground state.", "r²SCAN+U+rVV10 can choose the wrong magnetic order, or give one to a crystal that really has none."], "caution": "The crystal's structure or ground state is in some doubt; see the notes after the results.", "structure": {"cell": {"a": 9.975, "b": 9.978, "c": 10.125, "alpha": 72.12, "beta": 64.1, "gamma": 64.5}, "sites": [["Fe", "1a", 0, 0, 0], ["Fe", "2i", 0.0194, 0.6391, 0.8676], ["Fe", "2i", 0.3403, 0.4691, 0.591], ["Fe", "2i", 0.3539, 0.7331, 0.7002], ["Sb", "2i", 0.0197, 0.328, 0.7671], ["Sb", "2i", 0.3119, 0.792, 0.3458], ["Sb", "2i", 0.3232, 0.4282, 0.9693], ["Sb", "2i", 0.33, 0.1354, 0.8687], ["Sb", "2i", 0.3327, 0.0875, 0.4798], ["O", "2i", 0.0645, 0.5476, 0.0761], ["O", "2i", 0.0985, 0.1491, 0.9064], ["O", "2i", 0.2156, 0.2763, 0.0207], ["O", "2i", 0.2555, 0.3004, 0.7071], ["O", "2i", 0.2608, 0.5607, 0.7954], ["O", "2i", 0.3746, 0.9567, 0.3477], ["O", "2i", 0.4051, 0.6555, 0.4963], ["O", "2i", 0.4382, 0.9123, 0.6116], ["O", "2i", 0.478, 0.2658, 0.816], ["Br", "2i", 0.02, 0.6461, 0.6069], ["Br", "2i", 0.0669, 0.9368, 0.7163], ["Br", "2i", 0.2808, 0.7774, 0.9884], ["Br", "2i", 0.3581, 0.4454, 0.3172]], "relaxed_in": "r²SCAN+U+rVV10 (U = 2.5 eV on Fe)", "starting_structure": "a measured one from the Crystallography Open Database"}, "values": {"band_gap_eV": 2.66, "gap_type": "direct", "valence_top_at": "zone-boundary point k = (0, 0.5, 0.5)", "conduction_bottom_at": "zone-boundary point k = (0, 0.5, 0.5)", "least_direct_gap_eV": 2.66, "band_gap_with_spin_orbit_eV": 2.64, "sizes_of_the_largest_moments_within_atomic_spheres_μB": {"Fe": 3.44}}, "ground_state": {"method": "r²SCAN+U+rVV10", "program": "dft", "energy_above_hull_meV_per_atom": 0, "band_gap_eV": 2.24, "band_gap_with_spin_orbit_eV": 2.22, "magnetic_order": "ferrimagnetic", "kind_of_order_is_decided_in_this_method": false}, "notes_on_the_results": {"notes": ["Both edges belong to the minority spin.", "The gap with spin–orbit coupling is HSE06's, less the 0.02 eV that the coupling takes from the gap in r²SCAN+U+rVV10 on this structure.", "The remaining notes are on the crystal's structure and ground state.", "The magnetic order is undecided, since the lowest states are too close to rank with confidence."]}, "run_times": {"this_property": ["HSE06 single point with band energies, 2 runs (43 atoms, 12 k-points, bands at 6 k-points, spin-polarised): 91 s to 1.8 min each on 32 vCPUs (AMD EPYC).", "PBEsol+U single point (43 atoms, 8 k-points, spin-polarised): 4 s on one H100 GPU.", "PBEsol+U single point (43 atoms, 8 k-points, spin-polarised): 37 s on 4 vCPUs (Intel Xeon 6975P-C).", "PBEsol+U search for the lowest filling of the orbitals (43 atoms, 8 k-points, spin-polarised, light settings): 1.9 min on 16 vCPUs (AMD EPYC).", "Together these used 2.3 vCPU-hours and 4 s of an H100."]}}